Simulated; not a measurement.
{"formula": "YPd8Cu4", "space_group": "I4/mmm", "property": "orbital make-up of the electronic states", "method": {"name": "r²SCAN, with Löwdin's projections of the states", "program": "our DFT code", "known_error": "In our tests on 61 crystals, our DFT code and VASP agreed within 0.05 eV on a centre and 1 point on a share nine times in ten, but another choice of orbitals often changes a share by 10 to 60% of itself, and typically moves a centre by 0.1 eV, or by 0.3 for an early metal's d and 0.7 for a metal's p."}, "notes": ["Our DFT code projects the states on free atoms' orbitals, made orthogonal by Löwdin's method, and our own script averages over energy, so counts and shares are approximate.", "A shell's centre is the mean energy of the middle 80% of its filled states, over all its element's atoms, and its marks are the means around their 10% and 90% points. Its count includes its share of the bonds, so a formally empty shell has one too.", "Energies are from the Fermi level, and states are counted down to −12 eV, or −17 for Y 4d. A shell may have gaps between its marks, so its centre is a mean and needn't be a level. Weight in a distant band can pull a mark far out, and the centre too.", "Densities of states are of both spins, and are converged to about 5%, except beside narrow peaks and in dips. Those at the Fermi level are averaged over about 0.1 eV, so beside a steep edge they take in its tail.", "The rest of the states lies in shells that aren't named, such as most elements' outer s, or in no orbital, as between the atoms. Most metals' empty p shells aren't projected on, so their neighbours' counts and shares take in part of that weight.", "The d shell of Y is wide enough to take in part of the neighbours' states, so its weight in the filled states and at the Fermi level can be too high."], "values": {"filled_shells": {"Y 4d": {"electrons_per_atom": 1.8, "centre_eV": -2.81, "lower_mark_eV": -4.9, "upper_mark_eV": -0.8}, "Pd 4d": {"electrons_per_atom": 9.4, "centre_eV": -2.47, "lower_mark_eV": -4.4, "upper_mark_eV": -0.6}, "Cu 3d": {"electrons_per_atom": 9.8, "centre_eV": -2.35, "lower_mark_eV": -4.0, "upper_mark_eV": -0.9}}, "states_at_the_fermi_level_per_eV_per_atom": 0.41, "mean_states_per_eV_per_atom_in_ranges_from_the_fermi_level": {"−1.5 to 0 eV": 1.8, "−0.3 to 0 eV": 1.1, "0 to 0.3 eV": 0.29, "0 to 1.5 eV": 0.31}, "shares_at_the_fermi_level_percent": {"Pd 4d": 61, "Cu 3d": 10, "Y 4d": 5, "the rest": 25}, "states_at_the_fermi_level_per_eV_per_atom_of_its_element": {"Y 4d": 0.28, "Pd 4d": 0.4, "Cu 3d": 0.13}}, "structure": {"cell": {"a": 8.835, "c": 4.954}, "sites": [["Y", "2a", 0, 0, 0], ["Pd", "8i", 0.3468, 0, 0], ["Pd", "8j", 0.2825, 0.5, 0], ["Cu", "8f", 0.25, 0.25, 0.25]], "relaxed_in": "r²SCAN", "starting_structure": "a calculated one from the Alexandria database"}, "ground_state": {"method": "r²SCAN", "program": "our DFT code", "energy_above_hull_meV_per_atom": 13, "magnetic_order": "none"}, "notes_on_the_results": {"notes": ["Within 1.5 eV of the Fermi level the density of states, per eV and atom and averaged over about 0.1 eV, is highest (2.38) at −0.90 eV. Within 1.5 eV of the Fermi level it is lowest (0.26) at +0.35 eV."]}, "run_times": {"this_property": ["Our DFT code, r²SCAN single point with density of states (13 atoms, 8×8×8 k-mesh, 15×15×15 k-mesh for the density of states): 52 s on 16 vCPUs (AMD EPYC)."]}}